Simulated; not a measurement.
{"formula": "NaZnMoO4(OH)", "space_group": "Pnma", "property": "dielectric response", "method": {"name": "r²SCAN perturbation theory, at 0 K", "program": "dft", "known_error": "In our tests against measurements, in r²SCAN, electronic permittivities under 5, in transition metals' compounds, were typically 10% off (4 crystals), and static ones under 20 were 4% off (85, mostly measured at room temperature), but no tested crystal was molecular or hydrogen-bonded."}, "notes": ["Harmonic stretches of bonds to H lie several per cent above the real ones.", "Any group that turns in the real crystal, and would add to the static permittivity, is held here in one orientation.", "The indices and the reflectance, at normal incidence, hold well below the gap and above the vibrations, and the polarisability is by Clausius and Mossotti's relation. A single permittivity is a mean over directions, and the single index and the reflectance follow from the mean electronic permittivity. The principal indices are listed lowest first, and the birefringence is their spread.", "Tensors have x along a and y in the plane of a and b, and a Born tensor is that of the atom at its site's listed position, with a row for each direction of the field. An element's sites are numbered in the structure's order.", "The listed frequencies are harmonic, at Γ and transverse, with each degenerate set given once. Stability away from Γ wasn't calculated.", "The remaining notes are on the crystal's structure and ground state.", "In a wide-gap oxide of Ti, V, Nb, Ta, Mo or W, the gap in r²SCAN is typically 0 to 15% below the measured edge of absorption, by our tests."], "caution": "Some of these results are doubtful; see the notes after them.", "values": {"static_permittivity": 10.2, "electronic_permittivity": 3.23, "ionic_permittivity": 7.02, "refractive_index": 1.8, "principal_refractive_indices": [1.753, 1.809, 1.828], "birefringence": 0.075, "reflectance_below_the_gap": 0.081, "electronic_polarisability_Å3_per_formula_unit": 11.2, "static_permittivity_tensor": [[10.7, 0, 0], [0, 9.13, 0], [0, 0, 10.9]], "electronic_permittivity_tensor": [[3.34, 0, 0], [0, 3.07, 0], [0, 0, 3.27]], "born_charges_e": [{"site": "Na", "mean": 1.19, "tensor": [[1.01, 0, 0.01], [0, 1.35, 0], [-0.22, 0, 1.22]]}, {"site": "Zn", "mean": 2.5, "tensor": [[2.53, -0.42, 0.07], [0.36, 2.33, -0.68], [-0.07, -0.6, 2.63]]}, {"site": "Mo", "mean": 3.71, "tensor": [[3.99, 0, -0.19], [0, 3.38, 0], [-0.23, 0, 3.76]]}, {"site": "O1", "mean": -1.55, "tensor": [[-1.8, 0, 0.05], [0, -1.53, 0], [0.15, 0, -1.33]]}, {"site": "O2", "mean": -1.87, "tensor": [[-2.9, 0, 1.2], [0, -1.1, 0], [1.2, 0, -1.62]]}, {"site": "O3", "mean": -1.49, "tensor": [[-2.24, 0, 1.2], [0, -0.65, 0], [1.0, 0, -1.59]]}, {"site": "O4", "mean": -1.55, "tensor": [[-0.86, -0.12, 0.21], [-0.13, -2.0, 1.0], [0.24, 1.02, -1.78]]}, {"site": "H", "mean": 0.61, "tensor": [[1.13, 0, -0.36], [0, 0.23, 0], [-0.33, 0, 0.48]]}], "infrared_active_frequencies_cm-1": [25, 65, 68, 83, 88, 89, 101, 111, 125, 130, 133, 148, 153, 155, 167, 171, 214, 222, 226, 230, 298, 306, 313, 317, 330, 336, 339, 345, 371, 379, 508, 509, 510, 783, 793, 822, 835, 837, 867, 884, 924, 925, 1013, 3505, 3508], "permittivity_that_each_adds": [0.32, 0.12, 0.0, 0.01, 0.35, 1.04, 0.02, 0.14, 0.05, 1.36, 0.31, 0.52, 0.11, 0.9, 0.01, 0.22, 0.09, 0.0, 0.12, 0.05, 0.0, 0.1, 0.05, 0.01, 0.16, 0.0, 0.11, 0.0, 0.02, 0.0, 0.01, 0.07, 0.08, 0.1, 0.05, 0.15, 0.13, 0.11, 0.05, 0.01, 0.01, 0.01, 0.02, 0.0, 0.02], "other_optical_frequencies_cm-1": [24, 26, 63, 79, 81, 83, 86, 90, 104, 105, 105, 110, 112, 114, 123, 132, 134, 144, 146, 146, 178, 184, 193, 199, 213, 283, 301, 305, 308, 310, 314, 326, 336, 338, 340, 348, 350, 368, 372, 428, 438, 454, 471, 511, 775, 811, 825, 832, 834, 836, 843, 862, 909, 917, 921, 1008, 1010, 1018, 3506, 3512], "highest_polar_longitudinal_frequency_cm-1": 3537}, "structure": {"cell": {"a": 7.83, "b": 6.124, "c": 9.218}, "sites": [["Na", "4c", 0.1374, 0.25, 0.3123], ["Zn", "4a", 0, 0, 0], ["Mo", "4c", 0.124, 0.25, 0.6709], ["O", "4c", 0.1324, 0.25, 0.0653], ["O", "4c", 0.3151, 0.25, 0.5629], ["O", "4c", 0.4536, 0.25, 0.9517], ["O", "8d", 0.1141, 0.0133, 0.7806], ["H", "4c", 0.2465, 0.25, 0.0229]], "relaxed_in": "r²SCAN", "starting_structure": "a measured one from the Crystallography Open Database"}, "ground_state": {"method": "r²SCAN", "program": "dft", "energy_above_hull_meV_per_atom": 0, "magnetic_order": "none"}, "notes_on_the_results": {"notes": ["Of the 7.02 that the ions add to the mean permittivity, 1.36 comes from the vibration at 130 cm⁻¹ (kinetic energy 56% Na and 35% Zn), 1.04 from that at 89 cm⁻¹ (83% Na) and 0.90 from that at 155 cm⁻¹ (65% Zn, 15% O and 11% Mo). The lowest vibration that adds 0.1 or more is at 25 cm⁻¹ (65% O and 28% Zn), and adds 0.32. The polar vibrations' mean frequency, weighted by what each adds and taken over inverse squares, is 89 cm⁻¹.", "The lowest optical vibration's kinetic energy is 77% O and 13% Mo, and the highest one's 94% H.", "The lowest vibration at Γ, at 24 cm⁻¹, is too near zero to tell whether the crystal would distort.", "The structure's symmetry forbids piezoelectricity."]}, "run_times": {"this_property": ["r²SCAN DFPT Γ-point phonons, permittivity and Born charges with their ground state (36 atoms, 24 k-points, further k-points of its own for the field's response): 1.9 min on 16 vCPUs (Intel Xeon)."]}}